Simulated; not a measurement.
{"formula": "MgZrPd2Ga2", "space_group": "P-3m1", "property": "orbital make-up of the electronic states", "method": {"name": "r²SCAN, with Löwdin's projections of the states", "program": "our DFT code", "known_error": "In our tests on 61 crystals, our DFT code and VASP agreed within 0.05 eV on a centre and 1 point on a share nine times in ten, but another choice of orbitals often changes a share by 10 to 60% of itself, and typically moves a centre by 0.1 eV, or by 0.3 for an early metal's d and 0.7 for a metal's p."}, "notes": ["Our DFT code projects the states on free atoms' orbitals, made orthogonal by Löwdin's method, and our own script averages over energy, so counts and shares are approximate.", "A shell's centre is the mean energy of the middle 80% of its filled states, over all its element's atoms, and its marks are the means around their 10% and 90% points. Its count includes its share of the bonds, so a formally empty shell has one too.", "Energies are from the Fermi level, and states are counted down to −12 eV, or −17 for Zr 4d, Ga 4s and Ga 4p. A shell may have gaps between its marks, so its centre is a mean and needn't be a level. Weight in a distant band can pull a mark far out, and the centre too.", "Densities of states are of both spins, and are converged to about 5%, except beside narrow peaks and in dips. Those at the Fermi level are averaged over about 0.1 eV, so beside a steep edge they take in its tail.", "The rest of the states lies in shells that aren't named, such as most elements' outer s, or in no orbital, as between the atoms. Most metals' empty p shells aren't projected on, so their neighbours' counts and shares take in part of that weight."], "values": {"filled_shells": {"Zr 4d": {"electrons_per_atom": 3.1, "centre_eV": -2.26, "lower_mark_eV": -5.8, "upper_mark_eV": -0.2}, "Pd 4d": {"electrons_per_atom": 9.3, "centre_eV": -3.54, "lower_mark_eV": -4.8, "upper_mark_eV": -2.1}, "Ga 4s": {"electrons_per_atom": 1.3, "centre_eV": -6.74, "lower_mark_eV": -8.4, "upper_mark_eV": -1.9}, "Ga 4p": {"electrons_per_atom": 2.5, "centre_eV": -2.86, "lower_mark_eV": -5.5, "upper_mark_eV": -0.5}}, "states_at_the_fermi_level_per_eV_per_atom": 0.53, "mean_states_per_eV_per_atom_in_ranges_from_the_fermi_level": {"−1.5 to 0 eV": 0.49, "−0.3 to 0 eV": 0.53, "0 to 0.3 eV": 0.5, "0 to 1.5 eV": 0.41}, "shares_at_the_fermi_level_percent": {"Zr 4d": 42, "Ga 4p": 30, "Pd 4d": 19, "Ga 4s": 2, "the rest": 8}, "states_at_the_fermi_level_per_eV_per_atom_of_its_element": {"Zr 4d": 1.32, "Pd 4d": 0.3, "Ga 4s": 0.031, "Ga 4p": 0.47}}, "structure": {"cell": {"a": 4.38, "c": 6.085}, "sites": [["Mg", "1a", 0, 0, 0], ["Zr", "1b", 0, 0, 0.5], ["Pd", "2d", "1/3", "2/3", 0.243], ["Ga", "2d", "1/3", "2/3", 0.7512]], "relaxed_in": "r²SCAN", "starting_structure": "a calculated one from the Alexandria database"}, "ground_state": {"method": "r²SCAN", "program": "our DFT code", "energy_above_hull_meV_per_atom": 64, "magnetic_order": "none"}, "notes_on_the_results": {"notes": ["Within 1.5 eV of the Fermi level the density of states, per eV and atom and averaged over about 0.1 eV, is highest (0.56) at −0.85 eV. Within 1.5 eV of the Fermi level it is lowest (0.33) at +0.95 eV."]}, "run_times": {"this_property": ["Our DFT code, r²SCAN single point with density of states (6 atoms, 486 k-points, 3,179-point k-mesh for the density of states): 39 s on 4 vCPUs (AMD EPYC)."]}}